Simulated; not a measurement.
{"series": "Permittivity and gap: a (hkl) superlattice of rutile TiO₂ and SiO₂, with 7 and 1 planes of cations in turn, stress-free", "what_changes": "the layers' plane", "about": "These values are gathered from the members' own records, and the series may have further members that aren't given here. A pair of members is compared in the methods that have both. The methods disagree on it if two put it in opposite orders, each by more than any stated margin, and it's otherwise too close to tell if one is within that margin. Signs are counted likewise. A percentage is null where the mean size is within the margin. Agreement between methods doesn't show that they're right.", "quantities": [{"quantity": "1000 over the static permittivity normal to the layers", "methods_and_checks": ["DFT in VASP at 0 K, in small ordered cells, from structures that the learned potential PET-MAD proposed. Each functional has its own relaxations. A ferroelectric cell's permittivity is that of one frozen domain. So a dopant or strain that makes it more polar can lower it here, and yet raise it at room temperature, by bringing the Curie point nearer. No such permittivity has a check against measurements. Of the checks against measurements that bear on such cells, r²SCAN+rVV10 passed 1 and missed 2, as the members' records say. None was of a superlattice. Undoped rutile TiO₂ is much too soft here. Its permittivity in r²SCAN+rVV10 is about 270 along a and 440 along c, against a measured 90 and 167 at room temperature, and 115 and 251 at 4 K (Samara and Peercy). So it probably turns polar too readily with strain or dopants. In PBEsol even the stress-free crystal distorts, by its vibration at (½, ½, ¼), which the real one doesn't."], "members": [{"member": "(001)", "r²SCAN+rVV10": 7.7, "PBEsol": 6.2, "LDA": 7.4}, {"member": "(100)", "r²SCAN+rVV10": 12.8, "PBEsol": 11.9, "LDA": 14.6}], "agreement": {"margin": 0.4, "all methods": {"on_each_member's_sign": {"agree": 2, "disagree": 0}, "on_each_pair's_order": {"agree": 1, "disagree": 0}}, "PBEsol against r²SCAN+rVV10": {"on_each_member's_sign": {"agree": 2, "disagree": 0}, "on_each_pair's_order": {"agree": 1, "disagree": 0}, "mean_difference": -1.2, "mean_absolute_difference_as_percent_of_the_mean_size": 11.7, "mean_absolute_difference_in_changes_between_members_as_percent_of_their_mean_size": 11.8}, "LDA against r²SCAN+rVV10": {"on_each_member's_sign": {"agree": 2, "disagree": 0}, "on_each_pair's_order": {"agree": 1, "disagree": 0}, "mean_difference": 0.75, "mean_absolute_difference_as_percent_of_the_mean_size": 10.2, "mean_absolute_difference_in_changes_between_members_as_percent_of_their_mean_size": 41.2}}}, {"quantity": "1000 over the mean static permittivity", "methods_and_checks": ["DFT in VASP at 0 K, in small ordered cells, from structures that the learned potential PET-MAD proposed. Each functional has its own relaxations. A ferroelectric cell's permittivity is that of one frozen domain. So a dopant or strain that makes it more polar can lower it here, and yet raise it at room temperature, by bringing the Curie point nearer. No such permittivity has a check against measurements. Of the checks against measurements that bear on such cells, r²SCAN+rVV10 passed 1 and missed 2, as the members' records say. None was of a superlattice. Undoped rutile TiO₂ is much too soft here. Its permittivity in r²SCAN+rVV10 is about 270 along a and 440 along c, against a measured 90 and 167 at room temperature, and 115 and 251 at 4 K (Samara and Peercy). So it probably turns polar too readily with strain or dopants. In PBEsol even the stress-free crystal distorts, by its vibration at (½, ½, ¼), which the real one doesn't."], "members": [{"member": "(001)", "r²SCAN+rVV10": 8.9, "PBEsol": 7.9, "LDA": 8.9}, {"member": "(100)", "r²SCAN+rVV10": 8.2, "PBEsol": 5.7, "LDA": 9.0}], "agreement": {"margin": 0.3, "all methods": {"on_each_member's_sign": {"agree": 2, "disagree": 0}, "on_each_pair's_order": {"agree": 0, "disagree": 0, "too_close_to_tell": 1}}, "PBEsol against r²SCAN+rVV10": {"on_each_member's_sign": {"agree": 2, "disagree": 0}, "on_each_pair's_order": {"agree": 1, "disagree": 0}, "mean_difference": -1.75, "mean_absolute_difference_as_percent_of_the_mean_size": 20.5, "mean_absolute_difference_in_changes_between_members_as_percent_of_their_mean_size": 214.3}, "LDA against r²SCAN+rVV10": {"on_each_member's_sign": {"agree": 2, "disagree": 0}, "on_each_pair's_order": {"agree": 0, "disagree": 0, "too_close_to_tell": 1}, "mean_difference": 0.4, "mean_absolute_difference_as_percent_of_the_mean_size": 4.7, "mean_absolute_difference_in_changes_between_members_as_percent_of_their_mean_size": 114.3}}}, {"quantity": "the permittivity between fields of ±1 MV/cm normal to the layers", "methods_and_checks": ["DFT in VASP at 0 K, in small ordered cells, from structures that the learned potential PET-MAD proposed. Each functional has its own relaxations. Of the checks against measurements that bear on such cells, r²SCAN+rVV10 passed none and missed 1, as the members' records say. None was of a superlattice."], "members": [{"member": "(001)", "r²SCAN+rVV10": 125.0, "PBEsol": 146.0, "LDA": 128.0}, {"member": "(100)", "r²SCAN+rVV10": 77.6, "PBEsol": 83.3, "LDA": 68.1}], "agreement": {"margin": 3.8, "all methods": {"on_each_member's_sign": {"agree": 2, "disagree": 0}, "on_each_pair's_order": {"agree": 1, "disagree": 0}}, "PBEsol against r²SCAN+rVV10": {"on_each_member's_sign": {"agree": 2, "disagree": 0}, "on_each_pair's_order": {"agree": 1, "disagree": 0}, "mean_difference": 13.4, "mean_absolute_difference_as_percent_of_the_mean_size": 13.2, "mean_absolute_difference_in_changes_between_members_as_percent_of_their_mean_size": 32.3}, "LDA against r²SCAN+rVV10": {"on_each_member's_sign": {"agree": 2, "disagree": 0}, "on_each_pair's_order": {"agree": 1, "disagree": 0}, "mean_difference": -3.25, "mean_absolute_difference_as_percent_of_the_mean_size": 6.2, "mean_absolute_difference_in_changes_between_members_as_percent_of_their_mean_size": 26.4}}}, {"quantity": "the gap, in eV", "methods_and_checks": ["DFT in VASP at 0 K, in small ordered cells, from structures that the learned potential PET-MAD proposed. Each functional has its own relaxations, but for the hybrids and any G₀W₀, which are on the r²SCAN+rVV10 structures. Of the checks against measurements that bear on such cells, HSE06 passed 1 and missed none, as the members' records say. None was of a superlattice."], "members": [{"member": "(001)", "r²SCAN+rVV10": 2.13, "PBEsol": 1.79, "LDA": 1.72, "HSE06": 3.34, "dielectric-dependent hybrid": 3.05}, {"member": "(100)", "r²SCAN+rVV10": 2.04, "PBEsol": 1.67, "LDA": 1.65, "HSE06": 3.26, "dielectric-dependent hybrid": 2.94}], "agreement": {"margin": 0.02, "all methods": {"on_each_member's_sign": {"agree": 2, "disagree": 0}, "on_each_pair's_order": {"agree": 1, "disagree": 0}}, "PBEsol against r²SCAN+rVV10": {"on_each_member's_sign": {"agree": 2, "disagree": 0}, "on_each_pair's_order": {"agree": 1, "disagree": 0}, "mean_difference": -0.355, "mean_absolute_difference_as_percent_of_the_mean_size": 17.0, "mean_absolute_difference_in_changes_between_members_as_percent_of_their_mean_size": 33.3}, "LDA against r²SCAN+rVV10": {"on_each_member's_sign": {"agree": 2, "disagree": 0}, "on_each_pair's_order": {"agree": 1, "disagree": 0}, "mean_difference": -0.4, "mean_absolute_difference_as_percent_of_the_mean_size": 19.2, "mean_absolute_difference_in_changes_between_members_as_percent_of_their_mean_size": 22.2}, "HSE06 against r²SCAN+rVV10": {"on_each_member's_sign": {"agree": 2, "disagree": 0}, "on_each_pair's_order": {"agree": 1, "disagree": 0}, "mean_difference": 1.21, "mean_absolute_difference_as_percent_of_the_mean_size": 58.3, "mean_absolute_difference_in_changes_between_members_as_percent_of_their_mean_size": 11.1}, "dielectric-dependent hybrid against r²SCAN+rVV10": {"on_each_member's_sign": {"agree": 2, "disagree": 0}, "on_each_pair's_order": {"agree": 1, "disagree": 0}, "mean_difference": 0.91, "mean_absolute_difference_as_percent_of_the_mean_size": 43.6, "mean_absolute_difference_in_changes_between_members_as_percent_of_their_mean_size": 22.2}}}]}